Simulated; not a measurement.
{"formula": "VO", "space_group": "Pmmn", "property": "relaxed structure and ground state", "method": {"name": "r²SCAN+rVV10", "program": "dft", "in_general": "The crystal is relaxed with density functional theory in a plane-wave PAW code, using r²SCAN+rVV10, with spin. That is r²SCAN, a meta-GGA functional, with the nonlocal rVV10 term for dispersion forces. DFT starts from a learned potential's guess (PET-MAD or PET-OMat) where that lies near the starting structure, and from the starting structure too where the guess goes far. A few collinear magnetic orders are tried wherever a moment survives, and the relaxation keeps the starting symmetry unless such an order lowers it. All this is at 0 K, for perfectly ordered crystals, without zero-point energy, spin–orbit coupling or a Hubbard U.", "caveats": ["Real VO has many of both its V and its O sites empty. This is the ideal structure, with none empty."]}, "values": {"volume_Å3_per_atom": 9.62, "density_g_per_cm3": 5.78, "formation_energy_eV_per_atom": -2.277, "cohesive_energy_eV_per_atom": 6.17, "band_gap_eV": 1.55, "least_direct_gap_eV": 1.89, "magnetic_order": "antiferromagnetic", "net_spin_moment_μB_per_formula_unit": 0.0, "largest_atomic_spin_moment_μB": 2.03}, "structure": {"origin_choice": 2, "cell": {"a": 3.145, "b": 4.227, "c": 2.894}, "sites": [["V", "2a", 0.25, 0.25, 0.2032], ["O", "2b", 0.25, 0.75, 0.2922]], "relaxed_in": "r²SCAN+rVV10", "starting_structure": "a calculated one from the Materials Project", "before_relaxation": {"space_group": "Fm-3m", "cell": {"a": 4.419}, "sites": [["V", "4a", 0, 0, 0], ["O", "4b", 0.5, 0.5, 0.5]]}}, "notes_on_the_results": {"notes": ["Relaxed VO: space group Pmmn, 4 atoms in the primitive cell, 9.62 Å³ per atom, 5.78 g/cm³", "The crystal began in space group Fm-3m with 2 atoms in the primitive cell, and lost some of that symmetry.", "Neighbours: V has 6 O (4 at 2.13 and 2 at 2.15 Å) [VO₆ octahedron, angles 85 to 95°]. O has 6 V (4 at 2.13 and 2 at 2.15 Å). The shortest V–V distance is 2.89 Å.", "Formation energy: −2.277 eV per atom, from bcc V (space group Im-3m) and O₂ molecules.", "Cohesive energy: 6.17 eV per atom, from free atoms. The elements' own are V 4.93, O 2.85. The calculated values leave out spin–orbit coupling.", "Magnetism: antiferromagnetic, with no net moment. Spins are opposed in all of the V–V pairs at 2.89 Å and in none at 3.15 Å. The spins form (001) layers 1.2 to 1.7 Å apart, two up and two down. In the usual cubic axes of the undistorted crystal, they are (110) layers. The pairs that O bridges at over 140° are V–O–V at 4.23 Å (166°), all parallel; and V–O–V at 4.27 Å (179°), all opposed. The moments within atomic spheres, whose radii are about 0.4 of each atom's shortest bond and so grow with it, are V ±2.03 μB.", "This is the lowest state found from nine collinear starts. On the structure relaxed from parallel spins, rougher runs with fewer k-points give the states these energies in meV per V, by the share of V–V pairs that are opposed: 2/3 at 3.07 Å and 1/3 at 4.34 Å, −399; 2/3 at 3.07 Å and none at 4.34 Å, −368; 7/12 at 3.07 Å and half at 4.34 Å, −356; this order (half at 3.07 Å and 2/3 at 4.34 Å), −334; half at 3.07 Å and all at 4.34 Å, −328; parallel, 0. With each relaxed and with the full k-points, this state lies 477 meV per V below parallel spins. The order that is lowest in the list was relaxed too, and ended clearly higher. The list leaves out further states, from −225 up. In the list, the state at 0 is a metal.", "Band gap (r²SCAN+rVV10): 1.55 eV, indirect. The least direct gap is 1.89 eV. That is in the zone of the magnetic cell, which is twice as large as the crystal's primitive cell and folds its bands."]}, "run_times": {"this_calculation": ["The learned potential PET-OMat, first guess at the structure, which DFT may not use (2 atoms): 6 s on 4 vCPUs (AMD EPYC).", "r²SCAN+rVV10 single point, 14 runs: from 2 s (2 atoms, 10×10×10 k-mesh, spin-polarised, light settings) to 26 s (8 atoms, 256 k-points, spin-polarised, light settings) on 4 vCPUs (Intel Xeon), summing to 2.3 min.", "r²SCAN+rVV10 relaxation, 6 runs (spin-polarised): from 5 s (4 atoms, 196 k-points, 2 steps) to 35 s (8 atoms, 108 k-points, 9 steps) on 4 vCPUs (Intel Xeon), summing to 2.2 min.", "r²SCAN+rVV10 relaxation, 5 runs (spin-polarised): from 21 s (2 atoms, 22×22×22 k-mesh, 5 steps) to 68 s (8 atoms, 338 k-points, 2 steps) on 16 vCPUs (Intel Xeon), summing to 2.9 min.", "r²SCAN+rVV10 single point with band energies, 2 runs (8 atoms, 490 k-points, spin-polarised): 25 s (bands at 45 k-points) and 37 s (bands at 151 k-points) on 16 vCPUs (Intel Xeon).", "r²SCAN+rVV10 single point with band energies (8 atoms, 490 k-points, bands at 17 k-points, spin-polarised): 14 s on 4 vCPUs (Intel Xeon).", "Together these used 81 vCPU-minutes."]}}